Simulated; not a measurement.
{"formula": "LaS", "space_group": "Fm-3m", "property": "relaxed structure and ground state", "method": {"name": "r²SCAN+D3", "program": "dft", "in_general": "The crystal is relaxed with density functional theory in a plane-wave PAW code, using r²SCAN+D3, with spin. That is r²SCAN, a meta-GGA functional, with the D3(BJ) correction for dispersion forces. DFT starts from a learned potential's guess (PET-MAD or PET-OMat) where that lies near the starting structure, and from the starting structure too where the guess goes far. A few collinear magnetic orders are tried wherever a moment survives, and the relaxation keeps the starting symmetry unless such an order lowers it. All this is at 0 K, for perfectly ordered crystals, without zero-point energy, spin–orbit coupling or a Hubbard U. D3 adds an attraction between pairs of atoms, whose strength goes by their elements and their numbers of neighbours. It is used with Becke–Johnson damping and without its three-body term. D4 has one, but its pair terms differ too, since they depend on charges and have other fitted numbers. In the binding between layers, chains or molecules, that difference outweighed the triples in about half of 38 crystals that we compared. For some elements the pairs' strength can change abruptly with the number of neighbours, which put steps of up to 75 meV per atom in the energies of their measured crystals as we scaled the cells. Such steps turned up with Cr, Mn, Fe, Co, Ni, Ge, Mo, Tc, Ru, Pd, In, Sn, W, Re, Tl and Pb, though seldom with some of them."}, "structure": {"cell": {"a": 5.859}, "sites": [["La", "4a", 0, 0, 0], ["S", "4b", 0.5, 0.5, 0.5]], "relaxed_in": "r²SCAN+D3", "starting_structure": "a measured one from the Crystallography Open Database", "before_relaxation": {"space_group": "Fm-3m", "cell": {"a": 5.854}, "sites": [["La", "4a", 0, 0, 0], ["S", "4b", 0.5, 0.5, 0.5]]}}, "values": {"volume_Å3_per_atom": 25.14, "density_g_per_cm3": 5.65, "formation_energy_eV_per_atom": -2.476, "band_gap_eV": 0.0, "magnetic_order": "none"}, "measured": ["Measured at an unlisted temperature: a = 5.854 Å (High Temperature Science 2, 398, 1970; COD 1539531). The relaxed volume is 0.3% larger."], "notes_on_the_results": {"notes": ["Relaxed LaS: space group Fm-3m, 2 atoms in the primitive cell, 25.14 Å³ per atom, 5.65 g/cm³", "Neighbours: La has 6 S at 2.93 Å [LaS₆ octahedron]. S has 6 La at 2.93 Å.", "Formation energy: −2.476 eV per atom, from double hcp La (space group P6_3/mmc) and orthorhombic S₈ (space group Fddd).", "Magnetism: no moments. No lower state came from starting with parallel spins.", "Band gap (r²SCAN+D3): none, so it is a metal. The density of states at the Fermi level, averaged over about 0.1 eV, is 0.57 per eV per atom."]}, "run_times": {"this_calculation": ["r²SCAN+D3 single point, 4 runs (2 atoms): from 1 s (10×10×10 k-mesh, light settings) to 4 s (10×10×10 k-mesh, spin-polarised, light settings) on 4 vCPUs (Intel Xeon), summing to 10 s.", "r²SCAN+D3 relaxation, 2 runs (2 atoms): 6 s (16×16×16 k-mesh, 2 steps) and 7 s (12×12×12 k-mesh, 5 steps) on 4 vCPUs (Intel Xeon).", "r²SCAN+D3 single point with band energies (2 atoms, 1,024 k-points, bands at 145 k-points): 2 s on 4 vCPUs (Intel Xeon).", "s-dftd3, D3 dispersion energies at several volumes (2 atoms): 1 s on 4 vCPUs (AMD EPYC).", "Together these used 1.7 vCPU-minutes."]}}